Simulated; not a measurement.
{"formula": "Ti6IrSe2", "space_group": "P-62m", "property": "optical response and colour of a metal", "method": {"name": "r²SCAN", "program": "dft", "known_error": "In our tests on 21 metals, its reflectance near 633 nm missed the measured one by 4 percentage points in the median, but by 19 to 28 in copper, TiN and AuAl₂, and in an earlier test by 38 in VN."}, "notes": ["The spectrum is that of independent particles, without local fields or spin–orbit coupling. The free electrons' damping isn't calculated, but taken as 0.1 eV. The transitions between bands are smeared by 0.1 eV, and their lifetimes, which would smooth peaks and dips, are left out.", "A reflectance is a flat surface's at normal incidence, and the colour is that of its mirror reflection in daylight. They and ε are means over polarisations. The film is free-standing and has that mean ε, and the sunlight is AM1.5G. The sphere is far smaller than the wavelength, and a value for a range is a mean over photon energy.", "The lowest plasmon is taken as the first energy at which ε₁ rises through zero with an ε₂ under 2, or under 5 if that zero is sharp. The strongest peak of energy loss can lie far higher. Over 8 eV ε₁ often grazes zero, so the plasmon can be many eV wide, and another zero could have counted. Its energy hasn't been tested against measurement."], "values": {"unscreened_plasma_energy_of_free_electrons_eV": 3.16, "least_unscreened_plasma_energy_over_polarisations_eV": 2.05, "polarisation_of_plasmon_and_onset": "along c", "lowest_plasmon_eV": 18.87, "interband_onset_eV": null, "reflectance_percent": {"450 nm": 52, "550 nm": 59, "633 nm": 62, "650 nm": 62}, "permittivity_at_633_nm": {"ε1": -4.4, "ε2": 29}, "interband_ε2": {"0.5 eV": 64, "0.75 eV": 64, "1 eV": 37, "1.25 eV": 39, "1.5 eV": 35, "2 eV": 28, "3 eV": 17, "5 eV": 7.5}, "plasmonic_quality_−ε1/ε2_at_633_nm": 0.15, "colour_CIELAB": {"L*": 81, "a*": 2, "b*": 6, "C*": 7}, "sunlight_absorbed_by_an_opaque_piece_percent": 39, "daylight_through_a_10_nm_film_percent": 20, "width_of_hyperbolic_range_eV": 0.0, "absorption_of_a_small_sphere_in_water_um2_per_um3": {"400 to 700 nm": 13, "700 to 1350 nm": 3.7}, "mean_interband_ε2_from_800_to_2500_nm": 47}, "structure": {"cell": {"a": 7.003, "c": 3.425}, "sites": [["Ti", "3f", 0.4152, 0, 0], ["Ti", "3g", 0.74, 0, 0.5], ["Ir", "1a", 0, 0, 0], ["Se", "2d", "1/3", "2/3", 0.5]], "relaxed_in": "r²SCAN", "starting_structure": "a guess, made by putting other elements into a known structure and scaling its cell"}, "ground_state": {"method": "r²SCAN", "program": "dft", "energy_above_hull_meV_per_atom": 62, "magnetic_order": "none"}, "notes_on_the_results": {"notes": ["The free electrons' plasma energy is 3.16 eV (2.0 across c and 4.6 along c). The plasmon is given for light polarised along c, where the crystal conducts best. That polarisation's ε₁ first rises through zero at 0.59 eV, but with an ε₂ of 64 that is too damped to count as a plasmon. The lowest zero that is sharp, or has little loss, is the plasmon at 18.87 eV.", "Up to 8 eV, the mean ε₂ of the transitions between bands has a local peak of 7.2 at 6.2 eV. For light polarised along c, the ε₂ of the transitions between bands is already over 1 at 0.3 eV, the lowest energy that is looked at, so no onset is given. A clear window, in which it stays under 1 just above the plasmon, is looked for only where the plasmon lies under 5 eV.", "At 633 nm, depending on the polarisation, it reflects 61% across c and 66% along c, a contrast of 5 points.", "The absorption of a small sphere of it in water has no strong, clear peak between 0.5 and 5 eV, but rises to 68 μm² per μm³ by 5 eV. The sphere's plasmon needs ε₁ near −3.5 and a small ε₂.", "From 0.90 eV to 1.86 eV, ε₁ is negative for one polarisation and positive for another, and that is the widest of several such stretches. But to count as hyperbolic it has to be larger in size than ε₂ in both, and no such range is 0.05 eV wide. Within that stretch it comes nearest at 1.40 eV, where ε is 10 + 39i across c and −9.6 + 40i along c."]}, "run_times": {"this_property": ["r²SCAN single point with independent-particle optics (9 atoms, 468 k-points, 141 bands, k·p interpolation between the k-points): 1.7 min on 4 vCPUs (AMD EPYC)."]}}